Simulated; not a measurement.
{"formula": "KYGe2Cl8", "space_group": "P-1", "property": "refractive index and optical absorption", "method": {"name": "r²SCAN+rVV10 by independent particles, moved to HSE06's gap, without excitons, local fields, phonons or spin–orbit coupling", "program": "dft", "known_error": "In our tests on 54 crystals with direct gaps over 1.2 eV, it missed the refractive index measured below the gap by 3% on average, while Abbe numbers were about a quarter too high, and absorption near the edge was often only half the measured."}, "notes": ["The onsets rest on HSE06's gap, which is too narrow in such halides, and leave out excitons, which lower a real edge and so take back part of that error. In our tests on five, that gap lay from 1.5 eV under the measured edge of absorption to 0.3 above it.", "Coordinates of k are in the reciprocal axes of the conventional cell.", "The remaining notes are on the crystal's structure and ground state.", "The gap of a halide in r²SCAN+rVV10 is typically 25 to 35% too narrow, by our tests."], "structure": {"cell": {"a": 5.945, "b": 6.673, "c": 8.779, "alpha": 84.95, "beta": 89.04, "gamma": 88.31}, "sites": [["K", "1a", 0, 0, 0], ["Y", "1b", 0, 0, 0.5], ["Ge", "2i", 0.488, 0.4683, 0.2537], ["Cl", "2i", 0.2274, 0.8258, 0.291], ["Cl", "2i", 0.2472, 0.3321, 0.4623], ["Cl", "2i", 0.2769, 0.866, 0.7238], ["Cl", "2i", 0.258, 0.3767, 0.0669]], "relaxed_in": "r²SCAN+rVV10", "starting_structure": "a calculated one from the Alexandria database"}, "values": {"refractive_index_at_long_wavelengths": 1.85, "electronic_permittivity": 3.44, "refractive_index_at_589_nm": 1.91, "refractive_index_at_589_nm_by_polarisation": {"at 38° from a": 1.84, "at 20° from c": 1.91, "at 42° from b": 1.96}, "birefringence_at_long_wavelengths": 0.095, "birefringence_at_589_nm": 0.117, "abbe_number": 23, "onset_of_direct_absorption_at_1_per_μm_eV": 4.59, "onset_above_band_gap_eV": 0.12, "onset_of_direct_absorption_at_10_per_μm_eV": 4.66, "direct_absorption_at_589_nm_per_μm": 0, "efficiency_of_an_ideal_solar_cell_0.5_μm_thick_by_direct_absorption_percent": 0.0}, "ground_state": {"method": "r²SCAN+rVV10", "program": "dft", "energy_above_hull_meV_per_atom": 60, "magnetic_order": "none"}, "notes_on_the_results": {"notes": ["Every transition is moved up by 0.68 eV, which makes the least direct gap 4.59 eV, as in HSE06. The band gap in HSE06 is 4.47 eV, and without phonons nothing is absorbed between the two.", "The transition across r²SCAN+rVV10's least direct gap, at the zone-boundary point k = (0.5, 0, 0.5), is allowed: its Kane energy 2|p|²/m is 2.32 eV, as a mean over polarisations.", "Some polarisation reaches 1 per μm at 4.59 eV, and at 4.88 eV all of them do, a spread of 0.29 eV. The first polarisation lies at 31° from b and the last at 41° from c, 87° apart.", "Up to 12 eV, the mean ε₂, smoothed by 0.1 eV, has peaks of 3.0 at 5.0 eV, 4.5 at 6.6 eV and 2.9 at 9.9 eV."]}, "run_times": {"this_property": ["HSE06 single point with band energies (12 atoms, 18 k-points, bands at 9 k-points): 25 s on 16 vCPUs (Intel Xeon).", "r²SCAN+rVV10 single point with independent-particle optics (12 atoms, 60 k-points, 119 bands, k·p interpolation between the k-points): 19 s on 16 vCPUs (AMD EPYC).", "r²SCAN+rVV10 single point with independent-particle optics (12 atoms, 60 k-points, 1 k-point for the optics, 36 empty bands): 33 s on 16 vCPUs (Intel Xeon).", "Together these used 21 vCPU-minutes."]}}